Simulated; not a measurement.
{"formula": "Ce2MgNi2", "space_group": "P4/mbm", "property": "electric field gradients and quadrupole couplings", "method": {"name": "r²SCAN", "program": "our DFT code", "known_error": "In our tests on 74 crystals, none a known magnet or with a U, 83 quadrupole couplings lay typically 10% from the measured ones, but small ones can be far off, and in four salts with nearly degenerate d orbitals Fe's Mössbauer splittings were mostly 1.6 to 3 times too large."}, "notes": ["The gradients are for atoms at rest. Vzz is the tensor's principal value of largest size. A coupling is the size of eQVzz/h, for the isotope's tabulated quadrupole moment Q (Stone, IAEA, INDC(NDS)-0833, 2021).", "Spin–orbit coupling is left out, which can move the gradients at and beside Ce. In our tests it moved some heavy elements' by next to nothing, and Bi's in Bi₂Se₃ by over half.", "The gradient at Ni is less sure than the known error says. In our repeats of gradients over 0.3 × 10²¹ V/m² that passed our other checks, our DFT code's and VASP's sizes differed by over a quarter at 17 of 48 sites of Ni and 12 of 44 of Ir, against 4% of all others.", "The gradients are those of the magnetic state, whose order, uneven filling of the orbitals or slight distortion can give a site a gradient or an asymmetry that the structure's symmetry forbids. Where it makes a site's atoms differ, the largest is given. An NQR line leaves out the hyperfine field of that order, which would split it.", "The remaining notes are on the crystal's structure and ground state.", "r²SCAN leaves the 4f electron of trivalent Ce at the Fermi level, which can make an insulator a metal. A partly filled 4f shell has several states in r²SCAN, and a calculation can end in one that is up to 0.1 eV per atom above the lowest.", "r²SCAN can give a metal moments that are too large, or that the real one lacks, and can choose the wrong order."], "caution": "Some of these results are doubtful; see the notes after them.", "structure": {"cell": {"a": 7.573, "c": 3.549}, "sites": [["Ce", "4g", 0.1695, 0.6695, 0], ["Mg", "2b", 0, 0, 0.5], ["Ni", "4h", 0.3727, 0.8727, 0.5]], "relaxed_in": "r²SCAN", "starting_structure": "a calculated one from the Materials Project"}, "values": {"sites": {"Ce": {"Vzz_1e21_V_per_m2": null}, "Mg": {"Vzz_1e21_V_per_m2": 0.72, "asymmetry": 0.0, "Vzz_axis": "along c", "isotope": "25Mg", "quadrupole_coupling_size_MHz": 3.49, "highest_NQR_line_MHz": 1.05}, "Ni": {"Vzz_1e21_V_per_m2": 4.69, "asymmetry": 0.41, "isotope": "61Ni", "quadrupole_coupling_size_MHz": 18.4, "highest_NQR_line_MHz": 9.45}}}, "ground_state": {"method": "r²SCAN", "program": "our DFT code", "energy_above_hull_meV_per_atom": 64, "magnetic_order": "ferromagnetic", "kind_of_order_is_decided_in_this_method": false}, "notes_on_the_results": {"notes": ["In 10²¹ V/m², Vzz comes out as +4.19 (asymmetry 0.32) at Ce. That isn't given as a value, since the f shell may be partly filled, and this calculation can't be relied on for which of its orbitals are filled.", "At Ni, a coarser mesh of k-points may change the gradient by up to a quarter, or by 0.04 × 10²¹ V/m² where it is small.", "The remaining notes are on the crystal's structure and ground state.", "One structure of this formula that might lie lower, Ce₂MgNi₂ (from the Materials Project, space group P2_1/c, with 40 atoms in its primitive cell), went uncalculated, so the energy above the hull may be too low.", "The magnetic order is undecided, since the lowest states are too close to rank with confidence."]}, "run_times": {"this_property": ["Our DFT code, r²SCAN single point with electric field gradients, 2 runs (10 atoms, spin-polarised): 2.0 min (900 k-points) and 3.4 min (1,944 k-points) on 16 vCPUs (AMD EPYC)."]}}